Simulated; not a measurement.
{"formula": "YNiAu", "space_group": "C2/m", "property": "electric field gradients and quadrupole couplings", "method": {"name": "r²SCAN", "program": "our DFT code", "known_error": "These runs use's own PAW data, which differ from the ground state's."}, "notes": ["The gradients are for atoms at rest. Vzz is the tensor's principal value of largest size. A coupling is the size of eQVzz/h, for the isotope's tabulated quadrupole moment Q (Stone, IAEA, INDC(NDS)-0833, 2021).", "Spin–orbit coupling is left out, which can move the gradients at and beside Au. In our tests it moved some heavy elements' by next to nothing, and Bi's in Bi₂Se₃ by over half."], "caution": "Some of these results are doubtful; see the notes after them.", "values": {"sites": {"Y": {"Vzz_1e21_V_per_m2": 3.85, "asymmetry": 0.0}, "Ni": {"Vzz_1e21_V_per_m2": 2.96, "asymmetry": 0.09, "isotope": "61Ni", "quadrupole_coupling_size_MHz": 11.6, "highest_NQR_line_MHz": 5.8}, "Au": {"Vzz_1e21_V_per_m2": -9.6, "asymmetry": 0.42, "Vzz_axis": "at 52° to its shortest bond (to Ni)", "isotope": "197Au", "quadrupole_coupling_size_MHz": 127, "highest_NQR_line_MHz": 65.3}}}, "structure": {"cell": {"a": 9.89, "b": 4.034, "c": 6.91, "beta": 125.55}, "sites": [["Y", "4i", 0.0597, 0, 0.3068], ["Ni", "4i", 0.3658, 0, 0.3323], ["Au", "4i", 0.3204, 0, 0.9018]], "relaxed_in": "r²SCAN", "starting_structure": "a calculated one from the Alexandria database"}, "ground_state": {"method": "r²SCAN", "program": "our DFT code", "energy_above_hull_meV_per_atom": 65, "magnetic_order": "none"}, "notes_on_the_results": {"notes": ["By Löwdin's projections in our DFT code, Au's d orbitals hold 9.64 electrons, and dxy + dx²−y² − (dxz + dyz)/2 − dz² is +0.01, with z along the axis of Vzz. These counts move charge from anions to cations, so they compare only between sites with like neighbours, and to about 0.03 electron. A positive imbalance makes Vzz more positive, but uneven p orbitals, which aren't counted, often outweigh it.", "The gradient at Au is less sure than the known error says. Those of linear gold(I) were 11 to 38% too small, and those of square-planar gold(III) up to 1.9 mm/s off, most of all where the measured one is near zero.", "The gradient at Ni is less sure than the known error says. In our repeats of gradients over 0.3 × 10²¹ V/m² that passed our other checks, our DFT code's and VASP's sizes differed by over a quarter at 17 of 48 sites of Ni, against 4% of the sites of most other elements.", "At Y and Ni, a coarser mesh of k-points may change the gradient by up to a quarter, or by 0.04 × 10²¹ V/m² where it is small."]}, "run_times": {"this_property": ["Our DFT code, r²SCAN single point with electric field gradients (6 atoms, 3,600 k-points): 68 s on 16 vCPUs (Intel Xeon).", "Our DFT code, r²SCAN single point with electric field gradients on a coarser k-mesh as a check (6 atoms, 1,728 k-points): 2.0 min on 4 vCPUs (Intel Xeon).", "Our DFT code, r²SCAN single point (6 atoms, 756 k-points): 37 s on 4 vCPUs (AMD EPYC).", "Together these used 28 vCPU-minutes."]}}